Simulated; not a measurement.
{"formula": "C5H9N2O8Yb", "space_group": "C222_1", "property": "magnetic ground state among collinear orders", "method": {"name": "r²SCAN+rVV10", "program": "dft", "known_error": "On compounds of Ce, Yb and the actinides in our tests, it told rightly whether a magnet has a net moment or is an antiferromagnet in 29 of 41, and gave moments to 30 of 43 that have no magnetic order."}, "notes": ["The moments are spins alone, and a site's is that within a sphere whose radius is about 0.4 of its atom's shortest bond.", "The values with spin–orbit coupling rest on a further run, with no atom moved and the spins started along c. All the others leave it out.", "r²SCAN binds trivalent Yb too weakly, by about 0.6 eV for each Yb atom beyond its usual error, and divalent YbCl₂ by 0.4, in our tests against measurement. It also puts Yb's filled 4f levels too high, which narrows the gap of a compound of divalent Yb or closes it.", "Beside the open 4f shell of trivalent Ce, Eu or Yb, the gap in r²SCAN+rVV10 usually opens at the 4f levels, and was 4 to 8 times too narrow in our tests on five oxides.", "With spin–orbit coupling a gap in r²SCAN+rVV10 is usually too narrow, so it needn't be nearer the real one than the gap without."], "caution": "Some of these results are doubtful; see the notes after them.", "values": {"magnetic_order": "ferromagnetic", "kind_of_order_is_decided_in_this_method": false, "net_moment_μB_per_formula_unit": 1.0, "magnetisation_T": 0.047, "site_moments_μB": {"Yb": 0.94}, "with_spin_orbit": {"sizes_of_spin_moments_μB": {"Yb": 0.87}, "net_spin_moment_μB_per_formula_unit": 0.92}, "without_it_on_the_same_k_points": {"sizes_of_spin_moments_μB": {"Yb": 0.94}, "net_spin_moment_μB_per_formula_unit": 1.0}, "list_of_orders": [{"order": "spins opposed in 2/3 of the Yb–Yb pairs at 6.57 Å and half at 6.67 Å", "energy_meV_per_magnetic_atom": -0.1}, {"order": "parallel spins", "energy_meV_per_magnetic_atom": 0}, {"order": "spins opposed in 2/3 of the Yb–Yb pairs at 6.57 Å and none at 6.67 Å", "energy_meV_per_magnetic_atom": 0.0}, {"order": "spins opposed in 1/3 of the Yb–Yb pairs at 6.57 Å and half at 6.67 Å", "energy_meV_per_magnetic_atom": 0.1}]}, "structure": {"cell": {"a": 6.578, "b": 18.173, "c": 8.327}, "sites": [["N", "8c", 0.1419, 0.0594, 0.1671], ["H", "4a", 0.7468, 0, 0], ["H", "4b", 0, 0.1526, 0.25], ["H", "4b", 0, 0.8092, 0.25], ["H", "8c", 0.1609, 0.0037, 0.1729], ["H", "8c", 0.215, 0.2105, 0.4419], ["H", "8c", 0.2396, 0.0908, 0.101], ["Yb", "4b", 0, 0.3565, 0.25], ["C", "4a", 0.579, 0, 0], ["C", "4b", 0, 0.0927, 0.25], ["C", "4b", 0, 0.8698, 0.25], ["C", "8c", 0.2372, 0.2569, 0.5259], ["O", "8c", 0.0126, 0.4502, 0.4256], ["O", "8c", 0.1658, 0.0979, 0.7251], ["O", "8c", 0.1729, 0.3189, 0.4838], ["O", "8c", 0.1741, 0.2554, 0.1567]], "relaxed_in": "r²SCAN+rVV10", "starting_structure": "a measured one from the Crystallography Open Database"}, "ground_state": {"method": "r²SCAN+rVV10", "program": "dft", "energy_above_hull_meV_per_atom": 122}, "notes_on_the_results": {"notes": ["By their coarse meshes of k-points, the list's energies can be several meV off.", "The lowest orders that were compared lie within 1 meV per magnetic atom of each other, so in this method the crystal would order only below about 10 K, if at all, unless other pairs of spins couple more strongly.", "The magnetic order is undecided, since the lowest states are too close to rank with confidence. One of them has opposed spins and no net moment, and the values are for another.", "This is the lowest state found from nine collinear starts. The list's distances and energies, per Yb, are from rougher runs with fewer k-points, on the structure relaxed from parallel spins. With the full k-points, and relaxed only where that promised a gain, the best other state lies 0.1 meV per Yb higher. The list leaves out further states, from +0.1 up."]}}